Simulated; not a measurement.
{"material": "amorphous SiO₂/largely crystalline HfO₂ with an oxide layer of 75% Pb and 25% Ce", "family": "dipole layers between amorphous silica and largely crystalline hafnia", "design": {"dopant": "Pb", "codopant": "Ce", "share": 25}, "added_cations_1e14_per_cm2": {"Ce": 1.81, "Pb": 5.44}, "method": "Learned potentials made this structure. NEP89 quenched the two films, and PET-MAD relaxed them, and then, with every mass set to 25 u, melted the middle of the stack at 5000 K, held it at 3200 K for 4.5 ps, cooled it to 1400 K in 9 ps and then to 100 K, and relaxed it. r²SCAN at 500 eV (PAW, Γ point, dipole correction) then relaxed it for up to 12 steps, towards 0.12 eV/Å. Atoms tagged 0 stayed where the potentials put them, and those tagged 2 moved as one body. The undoped stacks' and crystalline oxides' values were calculated beforehand in the DFT code, with the same PAW files. A threshold shift is the vacuum step of a blank, which is the same stack with a layer of HfO₂, less this stack's.", "check_against_measurements": "This method missed its check: for six elements, differences between mean shifts were 0.32 V off, where 0.25 was allowed and predicting no change gives 0.44. That supports a large change's direction, and not its size. The other quantities are unchecked. No measured shift was compared for Ce. No measured shift was compared for Pb.", "limits": "There is no silicon channel, gate metal or fixed charge, and the layer was put at the interface by hand. The potentials have no explicit long-range electrostatics. PET-MAD's energies favour large dipoles more than r²SCAN's do, so it probably exaggerates differences between layers. The slab's free faces can set its gap. The melt's height is fixed by an assumed volume for each oxide, which the added thickness mostly repeats.", "note": "This is one small glass. Its step scatters from glass to glass by 0.6 to 1.2 V, depending on the layer, so only the mean of many is a prediction. A state's shares are as the DFT code divides it among the atoms, and another division would give other shares.", "zero_of_the_shifts": "The blank only adds HfO₂ to HfO₂, which should shift nothing, yet its vacuum step lies 0.26 ± 0.05 V from that of the stack with no layer, for an unknown cause. So the zero of these shifts is unsure by about that much, and those from the blank were mostly more negative than the measured ones.", "threshold_shift_of_all_cells_V": {"mean": -0.707, "standard_error": 0.065, "cells": 122, "mean_from_the_stack_with_no_layer": -0.448}, "r2SCAN": {"vacuum_step_hafnia_less_silica_eV": -2.519, "slab_gap_eV": 0.911, "highest_filled_state_shares": {"O": 0.9, "Si": 0.02, "Hf": 0.0, "Pb": 0.08, "Ce": 0.0}, "lowest_empty_state_shares": {"O": 0.04, "Si": 0.0, "Hf": 0.0, "Pb": 0.0, "Ce": 0.96}, "threshold_shift_V": 0.516, "largest_force_left_eV_per_angstrom": 0.104, "dopants": {"Ce": {"effective_coordination_number": 5.59, "oxygen_bond_angstrom": 2.253, "share_of_its_oxygens_on_Si": 0.4, "share_of_its_oxygens_on_Hf": 0.6}, "Pb": {"effective_coordination_number": 3.36, "oxygen_bond_angstrom": 2.342, "share_of_its_oxygens_on_Si": 0.5, "share_of_its_oxygens_on_Hf": 0.5}}, "Si_O_Si_bridges": 42, "oxygens_on_one_Si": 12, "O_O_bonds": 0}, "structure_from_the_learned_potentials": {"cell_angstrom": [10.5, 10.5, 30.0], "elements": "O O Si O Si Si Si O O O O Si O O O O O O O Si O Si O Si O Si Si O O Si O Si O O O O O Si O O Si O Si Si O O Si O O O O Si Si O O O Si O Si O O O O O O O O Si O Si Si O Hf O O Hf O Hf O O Hf O Hf O O O O O Hf Hf O O Hf O O O O Hf O O Hf O O O O O O O Hf Hf O O O O Hf O Hf O Hf Hf O O Hf Hf Hf O O Hf O O Hf O Hf O O O O Hf O Hf O O O O Pb Pb Ce Pb O O O O Pb Ce O O O O O Pb Pb O", "tags": "011100011011011010010101011011011011110001000101111110110001100010011101221111111222212112211211212112111122122121222221122211212222211122112121111111111111111111", "positions_angstrom": [[1.367, 3.552, 9.082], [1.004, 5.716, 10.552], [6.86, 4.866, 9.618], [4.785, 4.583, 12.996], [2.68, 0.043, 7.287], [1.785, 3.06, 7.585], [7.221, 2.867, 5.97], [6.778, 10.07, 11.627], [8.817, 8.404, 10.74], [1.906, 1.447, 7.518], [4.995, 0.379, 13.38], [3.897, 8.036, 12.212], [5.672, 4.278, 8.674], [1.293, 10.136, 14.629], [3.619, 6.492, 11.976], [3.459, 10.0, 8.633], [2.897, 3.887, 14.678], [0.466, 3.497, 6.66], [2.461, 7.602, 8.612], [0.565, 2.684, 12.561], [6.526, 1.433, 5.569], [2.438, 8.968, 14.743], [8.234, 2.994, 7.323], [7.868, 9.785, 10.522], [9.153, 5.465, 6.593], [4.517, 5.226, 11.517], [8.174, 0.016, 14.953], [6.089, 9.77, 6.803], [9.194, 0.255, 10.63], [6.039, 9.747, 13.038], [8.081, 5.749, 8.911], [10.139, 9.418, 10.708], [1.673, 3.552, 11.819], [5.876, 3.805, 6.183], [1.054, 1.153, 12.547], [2.94, 3.514, 19.265], [5.921, 5.612, 10.772], [1.874, 4.379, 10.413], [10.291, 7.312, 7.906], [7.688, 7.738, 7.381], [4.943, 3.433, 7.494], [9.41, 0.226, 13.915], [8.811, 6.591, 7.714], [9.366, 3.856, 6.44], [3.839, 0.305, 6.139], [3.776, 8.692, 10.751], [5.399, 0.698, 6.535], [3.524, 4.487, 10.452], [7.285, 2.959, 12.863], [8.718, 5.134, 12.386], [1.601, 7.857, 15.594], [1.479, 3.527, 15.363], [8.299, 3.66, 11.837], [5.242, 8.067, 8.593], [7.654, 3.672, 10.348], [9.681, 2.791, 11.793], [3.756, 8.474, 9.164], [8.5, 3.417, 5.051], [6.584, 8.789, 7.97], [5.433, 3.679, 15.336], [5.052, 1.587, 20.924], [1.533, 9.385, 6.99], [3.312, 3.668, 7.284], [7.314, 9.8, 9.019], [5.35, 8.284, 12.85], [0.505, 9.265, 9.383], [5.182, 1.82, 7.726], [0.374, 10.432, 13.317], [7.132, 9.498, 14.236], [4.351, 4.64, 14.57], [1.046, 8.33, 8.169], [0.349, 9.258, 12.166], [8.408, 9.669, 23.415], [4.91, 0.604, 24.942], [6.701, 3.482, 19.44], [1.596, 1.966, 18.396], [1.338, 9.619, 21.299], [5.1, 0.13, 19.267], [8.78, 9.491, 21.345], [4.884, 9.455, 21.196], [10.32, 3.472, 20.704], [10.155, 5.537, 23.133], [1.403, 4.418, 23.419], [3.158, 0.281, 23.13], [3.156, 5.528, 23.124], [0.239, 3.468, 18.698], [10.158, 0.286, 23.122], [8.457, 4.779, 17.803], [3.12, 5.439, 20.417], [6.657, 7.004, 24.515], [1.405, 0.603, 24.943], [6.377, 6.406, 19.041], [7.028, 2.254, 20.939], [1.403, 3.045, 24.893], [3.618, 5.825, 18.506], [1.788, 2.331, 16.443], [4.902, 3.046, 24.897], [10.358, 5.435, 17.752], [3.155, 3.002, 22.937], [1.19, 7.008, 17.943], [7.825, 5.216, 19.607], [8.404, 5.857, 24.949], [5.52, 1.248, 17.633], [1.574, 4.3, 21.349], [9.969, 5.615, 19.877], [1.149, 1.816, 20.646], [10.156, 8.26, 22.936], [6.656, 8.258, 22.932], [6.252, 7.851, 20.586], [10.157, 7.007, 24.521], [4.907, 5.855, 24.938], [9.077, 1.795, 20.623], [10.158, 3.01, 22.935], [8.066, 6.918, 20.918], [3.157, 7.002, 24.512], [3.157, 8.254, 22.928], [10.158, 1.753, 24.517], [6.658, 0.285, 23.125], [6.658, 1.751, 24.52], [3.26, 2.418, 20.921], [8.369, 4.092, 21.316], [8.408, 0.603, 24.943], [1.406, 9.668, 23.414], [3.157, 1.751, 24.521], [10.027, 7.5, 20.927], [3.494, 8.859, 18.825], [8.406, 8.298, 24.888], [3.015, 8.532, 20.719], [4.906, 8.296, 24.886], [8.409, 3.045, 24.89], [4.906, 4.414, 23.418], [6.658, 5.533, 23.127], [8.407, 4.42, 23.42], [0.277, 0.444, 18.433], [3.174, 0.985, 19.29], [10.114, 8.707, 19.395], [1.409, 8.297, 24.887], [4.908, 9.668, 23.414], [4.486, 4.209, 21.274], [10.225, 0.11, 20.43], [1.409, 5.856, 24.944], [1.697, 6.973, 20.798], [6.652, 3.006, 22.94], [0.794, 4.754, 16.146], [7.7, 3.68, 14.794], [4.439, 1.212, 15.299], [3.284, 7.279, 17.07], [0.03, 6.317, 12.401], [8.658, 9.787, 16.35], [4.436, 6.958, 20.879], [9.228, 7.158, 17.156], [7.02, 0.674, 19.748], [6.994, 7.712, 17.04], [0.066, 8.796, 17.214], [7.457, 1.399, 15.367], [2.766, 8.572, 13.223], [4.23, 6.033, 15.418], [6.274, 8.925, 18.892], [3.687, 9.282, 15.711], [4.938, 3.793, 17.847], [7.821, 1.586, 17.746], [0.46, 3.122, 14.146]]}, "structure_after_r2SCAN": {"cell_angstrom": [10.5, 10.5, 30.0], "elements": "O O Si O Si Si Si O O O O Si O O O O O O O Si O Si O Si O Si Si O O Si O Si O O O O O Si O O Si O Si Si O O Si O O O O Si Si O O O Si O Si O O O O O O O O Si O Si Si O Hf O O Hf O Hf O O Hf O Hf O O O O O Hf Hf O O Hf O O O O Hf O O Hf O O O O O O O Hf Hf O O O O Hf O Hf O Hf Hf O O Hf Hf Hf O O Hf O O Hf O Hf O O O O Hf O Hf O O O O Pb Pb Ce Pb O O O O Pb Ce O O O O O Pb Pb O", "tags": "011100011011011010010101011011011011110001000101111110110001100010011101221111111222212112211211212112111122122121222221122211212222211122112121111111111111111111", "positions_angstrom": [[1.367, 3.552, 9.082], [1.045, 5.703, 10.559], [6.898, 4.811, 9.6], [4.802, 4.356, 12.922], [2.68, 0.043, 7.287], [1.785, 3.06, 7.585], [7.221, 2.867, 5.97], [6.753, 9.948, 11.589], [8.835, 8.348, 10.713], [1.906, 1.447, 7.518], [5.081, 0.108, 13.479], [3.952, 7.879, 12.177], [5.672, 4.278, 8.674], [1.42, 10.004, 14.57], [3.665, 6.339, 11.957], [3.459, 10.0, 8.633], [2.977, 3.528, 14.622], [0.466, 3.497, 6.66], [2.461, 7.602, 8.612], [0.621, 2.581, 12.5], [6.526, 1.433, 5.569], [2.465, 8.756, 14.719], [8.234, 2.994, 7.323], [7.879, 9.728, 10.509], [9.153, 5.465, 6.593], [4.554, 5.08, 11.479], [8.282, -0.231, 14.869], [6.089, 9.77, 6.803], [9.193, 0.201, 10.674], [6.123, 9.52, 13.014], [8.081, 5.749, 8.911], [10.146, 9.372, 10.708], [1.695, 3.539, 11.822], [5.876, 3.805, 6.183], [1.16, 1.061, 12.488], [3.058, 3.112, 19.176], [5.977, 5.5, 10.799], [1.896, 4.356, 10.404], [10.291, 7.312, 7.906], [7.688, 7.738, 7.381], [4.943, 3.433, 7.494], [9.538, 0.116, 13.9], [8.811, 6.591, 7.714], [9.366, 3.856, 6.44], [3.839, 0.305, 6.139], [3.785, 8.615, 10.761], [5.399, 0.698, 6.535], [3.545, 4.398, 10.398], [7.363, 2.707, 12.744], [8.734, 4.943, 12.38], [1.567, 7.647, 15.509], [1.546, 3.234, 15.308], [8.352, 3.491, 11.752], [5.242, 8.067, 8.593], [7.711, 3.59, 10.268], [9.762, 2.67, 11.69], [3.756, 8.474, 9.164], [8.5, 3.417, 5.051], [6.584, 8.789, 7.97], [5.509, 3.404, 15.25], [5.174, 1.173, 20.85], [1.533, 9.385, 6.99], [3.312, 3.668, 7.284], [7.314, 9.8, 9.019], [5.422, 8.072, 12.797], [0.505, 9.265, 9.383], [5.182, 1.82, 7.726], [0.495, 10.337, 13.274], [7.316, 9.224, 14.098], [4.399, 4.34, 14.496], [1.046, 8.33, 8.169], [0.418, 9.17, 12.127], [8.532, 9.235, 23.35], [5.034, 0.17, 24.877], [6.824, 3.074, 19.379], [1.71, 1.601, 18.31], [1.46, 9.215, 21.235], [5.228, -0.25, 19.195], [8.925, 9.072, 21.287], [5.002, 9.032, 21.129], [10.438, 3.07, 20.637], [10.279, 5.103, 23.068], [1.527, 3.984, 23.354], [3.282, -0.153, 23.065], [3.28, 5.094, 23.059], [0.357, 3.099, 18.637], [10.282, -0.148, 23.057], [8.556, 4.396, 17.736], [3.221, 5.034, 20.332], [6.782, 6.57, 24.45], [1.53, 0.169, 24.878], [6.452, 5.968, 18.966], [7.148, 1.839, 20.868], [1.527, 2.611, 24.828], [3.671, 5.442, 18.405], [1.797, 2.004, 16.359], [5.027, 2.612, 24.832], [10.436, 5.084, 17.714], [3.279, 2.568, 22.872], [1.243, 6.693, 17.853], [7.927, 4.805, 19.548], [8.529, 5.422, 24.884], [5.658, 0.849, 17.574], [1.697, 3.881, 21.282], [10.074, 5.227, 19.818], [1.266, 1.421, 20.557], [10.28, 7.826, 22.871], [6.781, 7.824, 22.867], [6.346, 7.436, 20.509], [10.281, 6.573, 24.456], [5.031, 5.421, 24.873], [9.201, 1.392, 20.573], [10.282, 2.576, 22.87], [8.168, 6.524, 20.827], [3.282, 6.567, 24.446], [3.281, 7.82, 22.863], [10.282, 1.319, 24.452], [6.783, -0.149, 23.06], [6.782, 1.317, 24.455], [3.379, 2.009, 20.838], [8.49, 3.688, 21.258], [8.532, 0.169, 24.878], [1.531, 9.234, 23.349], [3.281, 1.317, 24.456], [10.128, 7.116, 20.861], [3.589, 8.453, 18.756], [8.53, 7.864, 24.823], [3.127, 8.127, 20.65], [5.03, 7.862, 24.821], [8.533, 2.611, 24.825], [5.03, 3.979, 23.353], [6.782, 5.099, 23.062], [8.531, 3.986, 23.355], [0.374, 0.079, 18.354], [3.284, 0.586, 19.21], [10.221, 8.335, 19.333], [1.533, 7.863, 24.822], [5.032, 9.233, 23.349], [4.584, 3.796, 21.197], [10.353, -0.28, 20.364], [1.533, 5.422, 24.879], [1.802, 6.57, 20.706], [6.776, 2.572, 22.874], [0.95, 4.478, 16.134], [7.776, 3.382, 14.691], [4.526, 0.959, 15.354], [3.298, 6.959, 16.991], [-0.031, 6.24, 12.364], [8.769, 9.519, 16.257], [4.528, 6.544, 20.786], [9.256, 6.821, 17.153], [7.159, 0.263, 19.674], [7.032, 7.253, 17.007], [0.075, 8.481, 17.156], [7.503, 1.109, 15.298], [2.832, 8.379, 13.214], [4.244, 5.72, 15.357], [6.379, 8.511, 18.826], [3.681, 8.993, 15.751], [5.08, 3.532, 17.777], [7.957, 1.221, 17.666], [0.479, 2.948, 14.104]]}, "run_times": ["melt and quench of 2 cells with the learned potential PET-MAD, 64 runs (162 atoms): 2,190 to 7,304 s each on 4 vCPUs (AMD EPYC, Intel Xeon).", "r²SCAN relaxation, 128 runs (162 atoms): 320 to 14,587 s each on 16 vCPUs (AMD EPYC, Intel Xeon).", "HSE06 single point, 3 runs (162 atoms): 591 to 923 s each on 16 vCPUs (AMD EPYC)."]}